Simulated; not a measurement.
{"formula": "Sr3CoNbO7", "space_group": "I4_1cd", "property": "orbital make-up of the electronic states", "method": {"name": "r²SCAN+U (U = 2.3 eV on Co), with Löwdin's projections of the states", "program": "our DFT code", "known_error": "In our tests on eleven compounds of Cr to Ni, VASP's U, which acts on other orbitals than our DFT code's, gave the d states 1 to 9 points more of the valence edge, in one made the lowest empty state another band's, and moved the d states' centre up by up to 0.4 eV and the anion's p down by up to 0.6 in the five where those were compared, while another choice of orbitals often changes a share by 10 to 60% of itself."}, "notes": ["Our DFT code projects the states on free atoms' orbitals, made orthogonal by Löwdin's method, and our own script averages over energy, so counts and shares are approximate.", "A shell's centre is the mean energy of the middle 80% of its filled states, over all its element's atoms, and its marks are the means around their 10% and 90% points. Its count includes its share of the bonds, so a formally empty shell has one too.", "What a shell has below the lowest energy that is counted, as in the 2s bands of N, O and F, is left out, so its count can be short.", "Energies are from the valence-band top, and states are counted down to −12 eV. A shell may have gaps between its marks, so its centre is a mean and needn't be a level. Weight in a distant band can pull a mark far out, and the centre too.", "The U lowers the filled states of the shell that it acts on and raises the empty ones, so these figures depend on its size.", "The shares of the highest filled and the lowest empty state are means over any states that are degenerate with them. Those within 0.3 eV can differ, since a flatter band nearby can outweigh that state.", "The rest of the states lies in shells that aren't named, such as most elements' outer s, or in no orbital, as between the atoms. Most metals' empty p shells aren't projected on, so their neighbours' counts and shares take in part of that weight.", "The empty d shell of Sr is projected on for the shares, and not for the counts.", "The d shell of Sr is wide enough to take in part of the neighbours' states, so its weight in the filled states can be too high.", "The remaining notes are on the crystal's structure and ground state.", "In our tests on oxides, the gap in r²SCAN with a U missed measured ones by 0.5 eV on average, and was about as often too wide as too narrow.", "r²SCAN+U can choose the wrong magnetic order, or give one to a crystal that really has none.", "With a U, an order of the d orbitals can distort a crystal far more than it really does."], "caution": "The crystal's structure or ground state is in some doubt; see the notes after the results.", "values": {"filled_shells": {"Co 3d": {"electrons_per_atom": 6.8, "centre_eV": -4.79, "lower_mark_eV": -6.7, "upper_mark_eV": -1.3}, "Nb 4d": {"electrons_per_atom": 2.5, "centre_eV": -5.15, "lower_mark_eV": -6.6, "upper_mark_eV": -3.4}, "O 2p": {"electrons_per_atom": 5.1, "centre_eV": -3.02, "lower_mark_eV": -5.6, "upper_mark_eV": -1.3}}, "shares_within_0.3_eV_of_the_valence_band_top_percent": {"O 2p": 70, "Co 3d": 24, "Sr 4d": 2, "the rest": 4}, "shares_within_0.3_eV_of_the_conduction_band_bottom_percent": {"Nb 4d": 94, "O 2p": 4, "Sr 4d": 1}, "shares_of_the_highest_filled_state_percent": {"O 2p": 73, "Co 3d": 23, "Sr 4d": 1, "the rest": 3}, "shares_of_the_lowest_empty_state_percent": {"Nb 4d": 99, "Sr 4d": 1}}, "structure": {"cell": {"a": 5.494, "c": 42.903}, "sites": [["Sr", "8a", 0, 0, 0], ["Sr", "8a", 0, 0, 0.0822], ["Sr", "8a", 0, 0, 0.1871], ["Co", "8a", 0, 0, 0.2882], ["Nb", "8a", 0, 0, 0.3881], ["O", "8a", 0, 0, 0.2416], ["O", "8a", 0, 0, 0.3441], ["O", "8a", 0, 0, 0.4362], ["O", "16b", 0.1955, 0.1955, 0.1395], ["O", "16b", 0.2378, 0.2602, 0.5426]], "relaxed_in": "r²SCAN+U (U = 2.3 eV on Co)", "starting_structure": "a calculated one from the Materials Project"}, "ground_state": {"method": "r²SCAN+U", "program": "our DFT code", "energy_above_hull_meV_per_atom": 32, "magnetic_order": "antiferromagnetic", "kind_of_order_is_decided_in_this_method": false}, "notes_on_the_results": {"notes": ["The remaining notes are on the crystal's structure and ground state.", "The crystal's relaxation began in space group Pm with 48 atoms in the primitive cell, and ended within 0.03 Å of the higher symmetry of space group I4_1cd.", "The electrons with a U may settle in several states, and this is the lowest that a search found in this cell."]}, "run_times": {"this_property": ["Our DFT code, r²SCAN+U single point with density of states, 2 runs (96 atoms, 108 k-points, 300-point k-mesh for the density of states, spin-polarised): 2.4 to 3.0 h each on 32 vCPUs (Intel Xeon).", "Of these, the runs added for the analysis of the shells (methods run: r²SCAN+U) used 95 vCPU-hours.", "Of these, the runs added for the analysis of the band edges (methods run: r²SCAN+U) used 75 vCPU-hours.", "A calculation may also rest on runs that weren't added for it."]}}